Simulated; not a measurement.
{"series": "Capture at the (-2/-3) level of Mg_Si in α-quartz SiO₂, alone and with a neighbouring defect", "what_changes": "the neighbour", "about": "These values are gathered from the members' own records, and the series may have further members that aren't given here. A pair of members is compared in the methods that have both. The methods disagree on it if two put it in opposite orders, each by more than any stated margin, and it's otherwise too close to tell if one is within that margin. Signs are counted likewise. A percentage is null where the mean size is within the margin. Agreement between methods doesn't show that they're right.", "quantities": [{"quantity": "the level above the valence band, in eV", "methods_and_checks": ["DFT, in supercells of 120 to 224 sites, with the screened hybrid HSE06, r²SCAN with 1/ε∞ of exact exchange (DD-r²SCAN), the middle-range hybrid HISS and plain r²SCAN. Each has its own band edges and its own curves, along the line between the two charges' minima. A small v is a vacancy. HSE06's levels passed their lab check, missing 55 measured ones, mostly in Si, Ge and GaN, by 0.13 eV on average (10% of the gap), while HISS's and r²SCAN's failed it. HSE06's differences within a host missed by 0.14 eV, nearly their own mean size, its only three in oxides were about 0.4 eV too shallow, and no gate oxide or silicon nitride was checked."], "members": [{"member": "Mg_Si–H_i", "note": "-2 is never the stable charge. Its own record has further notes.", "HSE06": 6.17, "DD-r²SCAN": 8.19, "HISS": 7.05, "r²SCAN": 5.4}, {"member": "C_O–Mg_Si", "note": "Its own record has further notes.", "HSE06": 6.42, "DD-r²SCAN": 8.51, "HISS": 7.37, "r²SCAN": 5.49}, {"member": "Mg_Si–N_O", "note": "Its own record has further notes.", "HSE06": 5.55, "DD-r²SCAN": 7.61, "HISS": 6.45, "r²SCAN": 4.66}, {"member": "Mg_Si–Mg_Si", "note": "Its own record has further notes. In Mg_Si–Mg_Si(-2), Mg has left its site.", "HSE06": 4.77, "HISS": 5.36, "r²SCAN": 3.75}, {"member": "Mg_Si–P_Si", "note": "-2 is never the stable charge. Its own record has further notes.", "HSE06": 6.6, "DD-r²SCAN": 8.62, "HISS": 7.48, "r²SCAN": 5.8}, {"member": "As_Si–Mg_Si", "note": "-2 is never the stable charge. Its own record has further notes.", "HSE06": 6.29, "DD-r²SCAN": 8.2, "HISS": 7.05, "r²SCAN": 5.39}], "agreement": {"margin": 0.03, "all methods": {"on_each_member's_sign": {"agree": 6, "disagree": 0}, "on_each_pair's_order": {"agree": 14, "disagree": 0, "too_close_to_tell": 1}}, "HISS against HSE06": {"on_each_member's_sign": {"agree": 6, "disagree": 0}, "on_each_pair's_order": {"agree": 14, "disagree": 0, "too_close_to_tell": 1}, "mean_difference": 0.827, "mean_absolute_difference_as_percent_of_the_mean_size": 13.9, "mean_absolute_difference_in_changes_between_members_as_percent_of_their_mean_size": 18.7}, "r²SCAN against HSE06": {"on_each_member's_sign": {"agree": 6, "disagree": 0}, "on_each_pair's_order": {"agree": 14, "disagree": 0, "too_close_to_tell": 1}, "mean_difference": -0.885, "mean_absolute_difference_as_percent_of_the_mean_size": 14.8, "mean_absolute_difference_in_changes_between_members_as_percent_of_their_mean_size": 13.9}, "DD-r²SCAN against HSE06": {"on_each_member's_sign": {"agree": 5, "disagree": 0}, "on_each_pair's_order": {"agree": 9, "disagree": 0, "too_close_to_tell": 1}, "mean_difference": 2.02, "mean_absolute_difference_as_percent_of_the_mean_size": 32.5, "mean_absolute_difference_in_changes_between_members_as_percent_of_their_mean_size": 17.0}}}, {"quantity": "the mean of the two charges' relaxation energies, in eV", "methods_and_checks": ["DFT, in supercells of 120 to 224 sites, with the screened hybrid HSE06, r²SCAN with 1/ε∞ of exact exchange (DD-r²SCAN), the middle-range hybrid HISS and plain r²SCAN. Each has its own band edges and its own curves, along the line between the two charges' minima. A small v is a vacancy. These missed their lab check: 20 in HSE06, mostly in GaN, were too large by 0.17 eV on average (53% of their mean), as an offset and not a factor, though changes within a host were good to 28%."], "members": [{"member": "Mg_Si–H_i", "note": "-2 is never the stable charge. Its own record has further notes.", "HSE06": 3.06, "DD-r²SCAN": 3.42, "HISS": 3.38, "r²SCAN": 2.8}, {"member": "C_O–Mg_Si", "note": "Its own record has further notes.", "HSE06": 2.57, "DD-r²SCAN": 2.76, "HISS": 2.75, "r²SCAN": 2.34}, {"member": "Mg_Si–N_O", "note": "Its own record has further notes.", "HSE06": 2.37, "DD-r²SCAN": 2.77, "HISS": 2.61, "r²SCAN": 2.14}, {"member": "Mg_Si–Mg_Si", "note": "Its own record has further notes. In Mg_Si–Mg_Si(-2), Mg has left its site. HSE06's, HISS's and r²SCAN's rest on an extended curve.", "HSE06": 4.52, "HISS": 5.24, "r²SCAN": 3.73}, {"member": "Mg_Si–P_Si", "note": "-2 is never the stable charge. Its own record has further notes.", "HSE06": 2.86, "DD-r²SCAN": 3.08, "HISS": 3.08, "r²SCAN": 2.63}, {"member": "As_Si–Mg_Si", "note": "-2 is never the stable charge. Its own record has further notes.", "HSE06": 1.8, "DD-r²SCAN": 2.0, "HISS": 1.98, "r²SCAN": 1.71}], "agreement": {"margin": 0.03, "all methods": {"on_each_member's_sign": {"agree": 6, "disagree": 0}, "on_each_pair's_order": {"agree": 14, "disagree": 0, "too_close_to_tell": 1}}, "HISS against HSE06": {"on_each_member's_sign": {"agree": 6, "disagree": 0}, "on_each_pair's_order": {"agree": 15, "disagree": 0}, "mean_difference": 0.31, "mean_absolute_difference_as_percent_of_the_mean_size": 10.8, "mean_absolute_difference_in_changes_between_members_as_percent_of_their_mean_size": 19.7}, "r²SCAN against HSE06": {"on_each_member's_sign": {"agree": 6, "disagree": 0}, "on_each_pair's_order": {"agree": 15, "disagree": 0}, "mean_difference": -0.305, "mean_absolute_difference_as_percent_of_the_mean_size": 10.7, "mean_absolute_difference_in_changes_between_members_as_percent_of_their_mean_size": 22.5}, "DD-r²SCAN against HSE06": {"on_each_member's_sign": {"agree": 5, "disagree": 0}, "on_each_pair's_order": {"agree": 9, "disagree": 0, "too_close_to_tell": 1}, "mean_difference": 0.274, "mean_absolute_difference_as_percent_of_the_mean_size": 10.8, "mean_absolute_difference_in_changes_between_members_as_percent_of_their_mean_size": 19.3}}}, {"quantity": "the classical barrier to capturing an electron, in eV, where the level is in the gap and the curves give one under 2.5", "methods_and_checks": ["DFT, in supercells of 120 to 224 sites, with the screened hybrid HSE06, r²SCAN with 1/ε∞ of exact exchange (DD-r²SCAN), the middle-range hybrid HISS and plain r²SCAN. Each has its own band edges and its own curves, along the line between the two charges' minima. A small v is a vacancy. These missed their lab check: half of 16 in HSE06 were 0.12 to 2.3 eV where the measured activation energy is under 0.09, so a high one doesn't show that the real capture is slow."], "members": [{"member": "Mg_Si–H_i", "note": "-2 is never the stable charge. Its own record has further notes."}, {"member": "C_O–Mg_Si", "note": "Its own record has further notes."}, {"member": "Mg_Si–N_O", "note": "Its own record has further notes.", "DD-r²SCAN": 0.03, "HISS": 0.06}, {"member": "Mg_Si–Mg_Si", "note": "Its own record has further notes. In Mg_Si–Mg_Si(-2), Mg has left its site."}, {"member": "Mg_Si–P_Si", "note": "-2 is never the stable charge. Its own record has further notes."}, {"member": "As_Si–Mg_Si", "note": "-2 is never the stable charge. Its own record has further notes.", "HSE06": 0.02, "DD-r²SCAN": 0.01, "HISS": 0.0, "r²SCAN": 0.05}]}]}